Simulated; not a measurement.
{"formula": "La2Ni4InAs3", "space_group": "P-4m2", "property": "electric field gradients and quadrupole couplings", "method": {"name": "r²SCAN", "program": "our DFT code", "known_error": "In our tests on 74 crystals, 83 quadrupole couplings of various elements lay typically 10% from the measured ones, and within 25% four times in five, though small ones can be far off."}, "notes": ["The gradients are for atoms at rest. Vzz is the tensor's principal value of largest size. A coupling is the size of eQVzz/h, for the isotope's tabulated quadrupole moment Q (Stone, IAEA, INDC(NDS)-0833, 2021). A site's number counts its element's sites in the structure's order.", "Spin–orbit coupling is left out, which can move the gradients at and beside In. In our tests it moved some heavy elements' by next to nothing, and Bi's in Bi₂Se₃ by over half."], "caution": "Some of these results are doubtful; see the notes after them.", "structure": {"cell": {"a": 4.206, "c": 9.997}, "sites": [["La", "2g", 0, 0.5, 0.2336], ["Ni", "1a", 0, 0, 0], ["Ni", "1b", 0.5, 0.5, 0], ["Ni", "2g", 0, 0.5, 0.6402], ["In", "1c", 0.5, 0.5, 0.5], ["As", "1d", 0, 0, 0.5], ["As", "2g", 0, 0.5, 0.8765]], "relaxed_in": "r²SCAN", "starting_structure": "a calculated one from the Alexandria database"}, "values": {"sites": {"La": {"Vzz_1e21_V_per_m2": -6.23, "asymmetry": 0.72, "isotope": "139La", "quadrupole_coupling_size_MHz": 31.0, "highest_NQR_line_MHz": 6.28}, "Ni1": {"Vzz_1e21_V_per_m2": 1.36, "asymmetry": 0.0, "isotope": "61Ni", "quadrupole_coupling_size_MHz": 5.34, "highest_NQR_line_MHz": 2.67}, "Ni2": {"Vzz_1e21_V_per_m2": null}, "Ni3": {"Vzz_1e21_V_per_m2": -2.45, "asymmetry": 0.05, "isotope": "61Ni", "quadrupole_coupling_size_MHz": 9.59, "highest_NQR_line_MHz": 4.8}, "In": {"Vzz_1e21_V_per_m2": -16.9, "asymmetry": 0.0, "isotope": "115In", "quadrupole_coupling_size_MHz": 315, "highest_NQR_line_MHz": 52.5}, "As1": {"Vzz_1e21_V_per_m2": -10.1, "asymmetry": 0.0, "Vzz_axis": "along c", "isotope": "75As", "quadrupole_coupling_size_MHz": 75.9, "highest_NQR_line_MHz": 37.9}, "As2": {"Vzz_1e21_V_per_m2": 1.96, "asymmetry": 0.91, "Vzz_axis": "along c (towards a neighbouring Ni)", "isotope": "75As", "quadrupole_coupling_size_MHz": 14.8, "highest_NQR_line_MHz": 8.35}}}, "ground_state": {"method": "r²SCAN", "program": "our DFT code", "energy_above_hull_meV_per_atom": 77, "magnetic_order": "none"}, "notes_on_the_results": {"notes": ["In 10²¹ V/m², Vzz comes out as +0.18 (asymmetry 0.00) at Ni2. That isn't given as a value, since it changes much with the k-points.", "By Löwdin's projections, As1's p orbital along the axis of Vzz holds 1.34 electrons, and the two across it 1.17 each on average; As2's p orbital along the axis of Vzz holds 1.28 electrons, and the two across it 1.30 each on average. These counts move charge from anions to cations, so they compare only between sites with like neighbours, and to about 0.03 electron. In our tests an imbalance of under 0.2 electron followed the gradient poorly.", "The gradient at Ni1 and Ni3 is less sure than the known error says. In our repeats of gradients over 0.3 × 10²¹ V/m² that passed our other checks, our DFT code's and VASP's sizes differed by over a quarter at 17 of 48 sites of Ni and 12 of 44 of Ir, against 4% of all others.", "At La, Ni1, Ni3 and In, a coarser mesh of k-points may change the gradient by up to a quarter, or by 0.04 × 10²¹ V/m² where it is small.", "Where the asymmetry is near 1, Vzz's sign and axis say little."]}, "run_times": {"this_property": ["Our DFT code, r²SCAN single point with electric field gradients (10 atoms, 2,250 k-points): 38 s on 16 vCPUs (AMD EPYC).", "Our DFT code, r²SCAN single point with electric field gradients (10 atoms, 1,024 k-points): 73 s on 4 vCPUs (AMD EPYC).", "Our DFT code, r²SCAN single point (10 atoms, 486 k-points): 59 s on 4 vCPUs (AMD EPYC).", "Together these used 19 vCPU-minutes."]}}